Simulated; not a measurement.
{"film": "amorphous SiOCN with 11% H", "guest": "La", "method": "Plane-wave PAW DFT in our DFT code, at Γ, in fixed periodic cells with one added atom of the guest. Many starts were proposed by a learned potential, and r²SCAN found every structure here, with a cutoff of 330 eV, coarse grids and a held total spin. Energies are single points at those structures, with a free spin and the program's search for lower electronic states, in r²SCAN, r²SCAN+rVV10 and PBEsol at 570 eV, and in HSE06 and DD-PBE0 at 510 eV. (The cutoffs are smooth, and the program's warnings quote their upper ends, 10% higher.) Another method may prefer another site, spin or path than r²SCAN's. DD-PBE0 is PBE0 with 1/ε∞ of exact exchange, here 0.36. A full shell with a wide gap was tested for a magnetic state only in r²SCAN. There is no spin–orbit coupling, and no thermal or zero-point term. A cell's highest filled and lowest empty Kohn–Sham levels are given where they lie at the guest, shifted for its images, which can put them outside the gap.", "cells": "The film is modelled by 5 periodic cells, with no surface, which were chosen from 12 for a low energy and a wide gap. Each was built from chosen groups, with no dangling bond, by Wooten, Winer and Weaire's bond switching on our own rough springs, at a chosen 2.25 g/cm³, so its chemistry is assumed, and a deposited film has more defects. The learned potential PET-MAD-S 1.6 then relaxed each, with or without a brief anneal, and kept whichever of 40 or more local disturbances lowered it, and r²SCAN+rVV10 relaxed it to zero stress. This record uses 3 of them.", "check_against_measurements": "We found no measured energy of solution or charge level to check these against. Ten ions' bonds in silica, two silicate glasses and As₂Se₃ were a mean of 3.7% from those in X-ray absorption, and mostly too long, which missed our mark of 3%. The measured ions have compensating charges nearby, which these lack, and six are in a glass of another composition.", "known_errors": "Cells scatter by a median 0.14 eV, and in 10 trials another seed's first search moved the stablest energy by a mean of 0.15 eV (each about 6% of a typical one), and at worst by 0.65 eV. In cells four times as large, 9 energies at charge +1 moved by a mean of 0.02 eV (about 1%), 16 at +2 by 0.10 eV (2%), and 10 at higher charges by 0.25 eV (5%), and at worst by 0.53 eV. About a tenth of charged sites have a potential that is centred away from the guest, and can be further off. VASP's r²SCAN, at the same structures, differed from 21 energies of solution by a mean of 0.04 eV (1.5%). A search twice as hard found a site over 0.1 eV lower for 16 of 81 charges, and ended that much higher for 3. Real films have rarer and deeper sites, and other defects, than a few small cells do, and their density may differ.", "film_alone": {"atoms_in_a_cell": {"Si": 40, "O": 40, "N": 18, "C": 10, "H": 14}, "density_g_per_cm3": 2.35, "r²SCAN_permittivity_at_Γ_as_a_median_of_three_cells": {"static": 4.79, "optical": 2.75}, "gap_at_Γ_eV": {"r²SCAN": 4.75, "r²SCAN+rVV10": 4.66, "PBEsol": 4.15, "HSE06": 5.63, "DD-PBE0": 7.36}}, "definitions": "An energy of solution is that of moving one atom from its own crystal (fcc La, relaxed in each semilocal method on a dense mesh), or from the vacuum, to the lowest site found in a cell. Any electrons go to or from the middle of that method's gap. A real contact sets another Fermi level, and each eV higher adds the charge × 1 eV, so a negative energy needn't mean that the metal dissolves. A charge is the whole cell's, and needn't be the guest's oxidation state. Its images are corrected by Kumagai and Oba's scheme. Charges from 0 to +3 were tried. A learned potential relaxed over 100 starts in a cell, in its voids and its bonds, and at each charge r²SCAN relaxed the lowest few and some others. The guest replaces no atom, so a slow reaction with the film could end lower. A charge has values only if r²SCAN leaves no loose electron, hole or spin in the film in at least half of the cells, though the film's own bonds may take up or give a pair of electrons. A level under 0 or over the gap lies in a band. Two of the film's atoms count as bonded up to 0.33 Å over their covalent radii's sum, unless both are Si, Ge, B or P and they share two or more N, O or C neighbours. A bond is listed as broken or made only if their distance also changes by over 0.5 Å, and a metal's contacts with metals, Si or Ge aren't listed.", "stablest_charge_at_mid-gap": {"r²SCAN": "+1", "r²SCAN+rVV10": "+1", "PBEsol": "+1", "HSE06": "+1", "DD-PBE0": "+1"}, "its_mean_energy_of_solution_eV": {"from_its_crystal": {"r²SCAN": -2.35, "r²SCAN+rVV10": -2.57, "PBEsol": -1.98}, "from_the_free_atom": {"r²SCAN": -6.27, "r²SCAN+rVV10": -6.78, "PBEsol": -6.72, "HSE06": -6.17, "DD-PBE0": -6.29}}, "references'_moments_μB": {"the_free_atom": {"r²SCAN": 3.0, "r²SCAN+rVV10": 3.0, "PBEsol": 1.0, "HSE06": 1.0, "DD-PBE0": 1.0}}, "mean_charge_levels_over_the_valence_edge_eV": {"r²SCAN": {"+3/+1": 0.86, "+1/0": 3.16}, "r²SCAN+rVV10": {"+3/+1": 0.87, "+1/0": 3.17}, "PBEsol": {"+3/+1": 0.69, "+1/0": 2.89}, "HSE06": {"+3/+1": 1.52, "+1/0": 3.86}, "DD-PBE0": {"+3/+1": 2.5, "+1/0": 4.89}}, "methods_agree_on": {"the_stablest_charge": true, "the_sign_from_its_crystal": true, "the_sign_from_the_free_atom": true}, "by_charge": {"0": {"mean_from_its_crystal_eV": {"r²SCAN": -1.56, "r²SCAN+rVV10": -1.73, "PBEsol": -1.16}, "mean_from_the_free_atom_eV": {"r²SCAN": -5.49, "r²SCAN+rVV10": -5.94, "PBEsol": -5.91, "HSE06": -5.13, "DD-PBE0": -5.08}, "r²SCAN_lowest_sites": {"cell 1": {"from_its_crystal_eV": -1.81, "film's_bonds_changed": {"broken": {"Si–N": 1, "N–H": 1}, "made": {"Si–H": 1}}, "neighbours_Å": "N 2.39, N 2.46, O 2.49, O 2.92, O 3.02, O 3.06, O 3.23", "guest's_Bader_charge_e": 2.01, "cell's_moment_μB": 1.0, "guest's_Hirshfeld_moment_μB": 0.32, "lowest_empty_level": {"over_the_film's_valence_edge_eV": 4.41, "share_on_the_guest": 0.86}, "atoms_within_3.6_Å_of_the_guest_xyz": "N -0.13 0.14 -2.38; N 0.44 -2.41 -0.21; O -2.41 -0.58 0.24; O 1.74 -1.42 1.85; O -0.01 0.01 3.02; O 0.77 2.74 1.13; O 2.45 -0.50 -2.05; Si 1.88 -2.58 0.63; Si -3.12 0.74 -0.70; Si 1.33 -0.15 -3.20; Si -1.56 0.85 -3.02"}, "cell 2": {"from_its_crystal_eV": -1.08, "film's_bonds_changed": {"broken": {"Si–O": 3}, "made": {"Si–Si": 1, "Si–O": 1}}, "neighbours_Å": "O 2.16, O 2.26, O 2.57, O 2.72, O 2.94, O 3.00, N 3.03, O 3.23", "guest's_Bader_charge_e": 2.22, "cell's_moment_μB": 1.0, "lowest_empty_level": {"over_the_film's_valence_edge_eV": 3.61, "share_on_the_guest": 0.94}, "atoms_within_3.6_Å_of_the_guest_xyz": "O -1.91 -1.01 0.06; O 0.91 0.44 -2.02; O -1.16 1.70 -1.54; O -0.94 1.85 1.76; O -0.66 -0.81 2.75; O 1.22 2.65 0.70; N 2.01 -1.26 1.89; Si 0.12 1.68 -2.64; O 1.17 1.03 2.83; Si 0.56 2.39 2.18; Si 0.90 -0.54 3.14"}, "cell 3": {"from_its_crystal_eV": -1.79, "film's_bonds_changed": {"broken": {"Si–O": 4}, "made": {"Si–Si": 1, "Si–O": 1}}, "neighbours_Å": "O 2.19, O 2.22, O 2.27, O 2.58, O 2.65, H 2.79, O 3.19", "cell's_moment_μB": 1.0, "guest's_Hirshfeld_moment_μB": 0.01, "highest_filled_level": {"over_the_film's_valence_edge_eV": 1.06, "share_on_the_guest": 0.0}, "lowest_empty_level": {"over_the_film's_valence_edge_eV": 3.18, "share_on_the_guest": 0.0}, "atoms_within_3.6_Å_of_the_guest_xyz": "O -0.01 -0.78 2.05; O -1.93 1.07 0.27; O 0.41 2.09 -0.80; O -1.56 0.25 -2.04; O 2.12 1.32 0.90; H 0.28 -2.03 -1.90; Si -2.66 1.17 -1.14; Si 1.66 2.65 -0.03; O -2.66 -1.43 1.02; H -1.36 2.97 0.77; Si -0.01 -2.13 2.87; N 3.20 -1.15 1.10; C -0.01 -2.01 -2.96"}}}, "+1": {"mean_from_its_crystal_eV": {"r²SCAN": -2.35, "r²SCAN+rVV10": -2.57, "PBEsol": -1.98}, "mean_from_the_free_atom_eV": {"r²SCAN": -6.27, "r²SCAN+rVV10": -6.78, "PBEsol": -6.72, "HSE06": -6.17, "DD-PBE0": -6.29}, "r²SCAN_lowest_sites": {"cell 1": {"from_its_crystal_eV": -2.93, "charge_correction_in_that_eV": 0.42, "film's_bonds_changed": {"broken": {"Si–N": 1, "N–H": 1}, "made": {"Si–H": 1}}, "neighbours_Å": "N 2.37, N 2.38, O 2.61, O 2.71, O 2.97, O 3.00, O 3.07", "guest's_Bader_charge_e": 2.21, "cell's_moment_μB": 0, "lowest_empty_level": {"over_the_film's_valence_edge_eV": 3.01, "share_on_the_guest": 0.95}, "atoms_within_3.6_Å_of_the_guest_xyz": "N 0.22 -2.35 -0.24; N -0.38 0.18 -2.34; O -2.59 -0.28 0.15; O 1.50 -1.36 1.80; O 2.13 -0.50 -2.01; O -0.21 0.09 2.99; O 0.52 2.79 1.17; Si 1.66 -2.56 0.61; Si 1.07 -0.11 -3.21; O 2.89 1.79 1.11"}, "cell 2": {"from_its_crystal_eV": -2.01, "charge_correction_in_that_eV": 0.45, "film's_bonds_changed": {"broken": {"Si–O": 3}, "made": {"Si–Si": 1, "Si–O": 1}}, "neighbours_Å": "O 2.16, O 2.27, O 2.58, O 2.75, O 2.94, O 3.03, N 3.06, O 3.27", "guest's_Bader_charge_e": 2.23, "cell's_moment_μB": 0, "lowest_empty_level": {"over_the_film's_valence_edge_eV": 3.19, "share_on_the_guest": 0.95}, "atoms_within_3.6_Å_of_the_guest_xyz": "O -1.91 -1.02 0.07; O 0.86 0.42 -2.05; O -1.15 1.75 -1.51; O -0.94 1.86 1.79; O -0.66 -0.79 2.76; O 1.23 2.67 0.74; N 2.04 -1.23 1.93; Si 0.09 1.69 -2.64; O 1.18 1.05 2.87; Si 0.57 2.40 2.21; Si 0.90 -0.52 3.16"}, "cell 3": {"from_its_crystal_eV": -2.1, "charge_correction_in_that_eV": 0.41, "film's_bonds_changed": {"broken": {"Si–C": 1, "Si–O": 1, "N–H": 1}, "made": {"Si–H": 1, "Si–C": 1, "Si–O": 1}}, "neighbours_Å": "O 2.29, H 2.39, O 2.54, O 2.57, O 2.69, N 2.78, N 2.90", "guest's_Bader_charge_e": 2.25, "cell's_moment_μB": 0, "lowest_empty_level": {"over_the_film's_valence_edge_eV": 2.62, "share_on_the_guest": 0.94}, "atoms_within_3.6_Å_of_the_guest_xyz": "O 1.57 0.87 -1.43; H 2.32 -0.49 0.31; O -1.09 1.01 -2.06; O -1.82 1.80 0.22; O 0.06 -1.16 -2.42; N -2.62 -0.93 -0.18; N -0.30 -1.38 2.53; H -2.67 -1.53 0.67; C 2.88 -1.42 0.27; Si -2.09 2.12 -1.42; H 2.41 -2.19 0.87; Si -1.02 -0.16 -3.27; H 1.17 2.84 -1.63"}}}, "+2": {"mean_from_its_crystal_eV": {"r²SCAN": -0.04, "r²SCAN+rVV10": -0.35, "PBEsol": 0.32}, "mean_from_the_free_atom_eV": {"r²SCAN": -3.97, "r²SCAN+rVV10": -4.57, "PBEsol": -4.42, "HSE06": -4.01, "DD-PBE0": -4.28}, "r²SCAN_lowest_sites": {"cell 1": {"from_its_crystal_eV": 0.13, "charge_correction_in_that_eV": 1.5, "film's_bonds_changed": {"broken": {"Si–N": 1}}, "neighbours_Å": "N 2.31, N 2.75, O 2.77, O 2.78, O 2.78, O 2.88, O 3.06, O 3.32", "guest's_Bader_charge_e": 2.26, "cell's_moment_μB": 1.0, "guest's_Hirshfeld_moment_μB": 0.02, "lowest_empty_level": {"over_the_film's_valence_edge_eV": 1.53, "share_on_the_guest": 0.97}, "atoms_within_3.6_Å_of_the_guest_xyz": "N -0.52 -0.08 -2.25; N -0.09 -2.74 -0.04; O -2.71 -0.55 0.22; O 1.30 -1.63 1.84; O 0.38 2.48 1.20; O 1.97 -0.76 -1.96; H -0.80 -2.79 0.71; O -0.40 -0.20 3.03; Si 1.48 -2.87 0.72; O 2.72 1.49 1.17; Si 0.92 -0.38 -3.18; O -1.44 3.25 -0.25"}, "cell 2": {"from_its_crystal_eV": -0.44, "charge_correction_in_that_eV": 1.42, "film's_bonds_changed": "none", "neighbours_Å": "O 2.54, O 2.61, O 2.63, O 2.67, O 2.67, O 2.74, O 2.74, O 2.76", "guest's_Bader_charge_e": 1.73, "cell's_moment_μB": 1.0, "guest's_Hirshfeld_moment_μB": 0.69, "highest_filled_level": {"over_the_film's_valence_edge_eV": 2.0, "share_on_the_guest": 0.6}, "lowest_empty_level": {"over_the_film's_valence_edge_eV": 2.62, "share_on_the_guest": 0.93}, "atoms_within_3.6_Å_of_the_guest_xyz": "O -0.90 2.04 1.22; O 2.55 -0.48 -0.28; O 0.35 -2.55 -0.51; O 1.42 -1.41 1.76; O -2.00 -1.06 -1.41; O 0.43 -0.98 -2.52; O -2.12 1.39 -1.05; O 2.01 1.03 1.58; Si 2.69 -0.46 1.37; Si -2.32 2.28 0.32; Si 0.24 -2.56 -2.16; Si -2.68 0.27 -2.13"}, "cell 3": {"from_its_crystal_eV": 0.19, "charge_correction_in_that_eV": 1.47, "film's_bonds_changed": "none", "neighbours_Å": "H 2.45, O 2.62, N 2.65, O 2.69, O 2.72, O 2.80, O 3.06, O 3.27", "guest's_Bader_charge_e": 1.76, "cell's_moment_μB": 1.0, "guest's_Hirshfeld_moment_μB": 0.68, "highest_filled_level": {"over_the_film's_valence_edge_eV": 1.95, "share_on_the_guest": 0.54}, "lowest_empty_level": {"over_the_film's_valence_edge_eV": 2.68, "share_on_the_guest": 0.87}, "atoms_within_3.6_Å_of_the_guest_xyz": "H 0.34 -0.10 2.42; O 2.26 -0.34 -1.26; N -2.62 -0.28 -0.31; O 1.30 -2.34 -0.27; O -1.14 2.47 0.12; O 1.50 2.30 0.53; H 0.44 1.69 2.31; O -2.03 -1.70 1.52; H -2.90 0.08 -1.22; C 0.36 0.86 3.02; O 1.43 1.96 -2.19; Si -2.62 -2.01 -0.02; O -1.69 -2.67 -1.21; Si 0.20 3.37 0.39; O -2.41 1.04 2.20; Si 2.78 -1.92 -0.95; Si 2.26 0.61 -2.63"}}}, "+3": {"mean_from_its_crystal_eV": {"r²SCAN": 0.69, "r²SCAN+rVV10": 0.35, "PBEsol": 0.79}, "mean_from_the_free_atom_eV": {"r²SCAN": -3.24, "r²SCAN+rVV10": -3.86, "PBEsol": -3.95, "HSE06": -3.58, "DD-PBE0": -3.93}, "r²SCAN_lowest_sites": {"cell 1": {"from_its_crystal_eV": 0.88, "charge_correction_in_that_eV": 3.11, "film's_bonds_changed": "none", "neighbours_Å": "O 2.50, O 2.50, O 2.56, O 2.65, N 2.68, N 2.99, O 3.19", "guest's_Bader_charge_e": 2.32, "cell's_moment_μB": 0, "lowest_empty_level": {"over_the_film's_valence_edge_eV": 0.23, "share_on_the_guest": 0.97}, "atoms_within_3.6_Å_of_the_guest_xyz": "O -0.29 -0.36 2.45; O 0.49 2.33 0.75; O 1.41 -1.73 1.26; O -2.54 -0.70 -0.27; N 0.01 -2.59 -0.68; H -0.77 -2.84 -0.06; N -0.38 -0.71 -2.88; O 2.83 1.35 0.62; Si 1.57 -2.95 0.09; O -1.30 3.00 -0.75; Si 0.94 -1.53 2.86; Si -0.48 -2.46 -2.37; Si 2.02 2.54 1.38"}, "cell 2": {"from_its_crystal_eV": 0.14, "charge_correction_in_that_eV": 3.14, "film's_bonds_changed": "none", "neighbours_Å": "O 2.52, O 2.53, O 2.55, O 2.61, O 2.62, O 2.65, O 2.66, O 2.72", "guest's_Bader_charge_e": 2.35, "cell's_moment_μB": 0, "lowest_empty_level": {"over_the_film's_valence_edge_eV": 0.35, "share_on_the_guest": 0.96}, "atoms_within_3.6_Å_of_the_guest_xyz": "O 2.47 -0.39 -0.28; O -0.89 2.02 1.24; O 0.30 -2.49 -0.47; O 1.36 -1.37 1.75; O -2.00 -1.03 -1.34; O 0.42 -0.91 -2.45; O -2.03 1.39 -1.01; O 1.93 1.06 1.60; Si 2.66 -0.41 1.39; Si -2.32 2.30 0.34; Si 0.21 -2.52 -2.13; Si -2.68 0.30 -2.09"}, "cell 3": {"from_its_crystal_eV": 1.05, "charge_correction_in_that_eV": 3.21, "film's_bonds_changed": "none", "neighbours_Å": "O 2.56, O 2.57, H 2.58, H 2.59, N 2.61, O 2.62, O 2.70, O 3.09, O 3.14", "guest's_Bader_charge_e": 2.31, "cell's_moment_μB": 0, "lowest_empty_level": {"over_the_film's_valence_edge_eV": 0.05, "share_on_the_guest": 0.95}, "atoms_within_3.6_Å_of_the_guest_xyz": "O 2.17 -0.46 -1.28; O -1.15 2.29 0.06; H 0.42 1.35 2.16; H 0.29 -0.43 2.54; N -2.56 -0.39 -0.34; O 1.45 2.13 0.50; O 1.23 -2.39 -0.21; C 0.33 0.60 2.96; O -2.01 -1.81 1.49; O 1.34 1.79 -2.20; H -2.88 -0.07 -1.25; Si 0.16 3.25 0.36; O -2.41 0.90 2.15; Si -2.60 -2.15 -0.05; O -1.69 -2.81 -1.24; Si 2.22 0.47 -2.68; Si 2.72 -2.05 -0.96"}}}}, "doubts": ["Some of these results are doubtful; see the notes after them."], "notes_on_the_results": {"doubts": ["At charge 0 in cell 2, in r²SCAN, r²SCAN+rVV10, PBEsol and HSE06, an electron lies in the film, away from the guest.", "At charge 0 in cell 2, in DD-PBE0, much of the spin lies in the film, away from the guest.", "At charge +2 in cell 1, in r²SCAN, r²SCAN+rVV10, PBEsol, HSE06 and DD-PBE0, much of the spin lies in the film, away from the guest."]}, "run_times": ["the guest's starting places, by geometry alone, 3 runs: 15 s each on 4 vCPUs (AMD EPYC).", "relaxations with a learned potential, and not DFT, 24 runs (123 atoms): 8 to 34 s each on one shared H100.", "relaxations at each charge, in r²SCAN at the searches' cutoff, in our DFT code, 3 runs (123 atoms): 118 to 157 s each on one H200.", "single points in r²SCAN, then r²SCAN+rVV10, then PBEsol, with the search for lower states, in our DFT code, 15 runs (122 to 123 atoms): 45 to 647 s each on 8 vCPUs (AMD EPYC, Intel Xeon).", "single points in HSE06, then DD-PBE0, with the search for lower states, in our DFT code, 3 runs (122 atoms): 16 to 19 s each on one H200.", "relaxations at each charge, in r²SCAN at the searches' cutoff, in our DFT code, 2 runs (123 atoms): 1,570 to 1,765 s each on 4 vCPUs (Intel Xeon).", "single points in HSE06, then DD-PBE0, with the search for lower states, in our DFT code, 4 runs (123 atoms): 130 to 1,383 s each on 16 vCPUs (AMD EPYC, Intel Xeon).", "relaxations of the film with the guest taken out, in r²SCAN at the searches' cutoff, in our DFT code, 3 runs (122 atoms): 341 to 1,192 s each on 4 vCPUs (AMD EPYC, Intel Xeon).", "single points in r²SCAN, with the search for lower states, in our DFT code, 3 runs (122 atoms): 83 to 256 s each on 8 vCPUs (AMD EPYC, Intel Xeon).", "single points in HSE06, then DD-PBE0, with the search for lower states, in our DFT code, 8 runs (123 atoms): 16 to 43 s each on one H100.", "the free atom in r²SCAN, in our DFT code (1 atoms): 119 s on 8 vCPUs (AMD EPYC).", "the free atom in r²SCAN+rVV10, in our DFT code (1 atoms): 150 s on 8 vCPUs (AMD EPYC).", "the free atom in PBEsol, in our DFT code (1 atoms): 238 s on 8 vCPUs (AMD EPYC).", "the free atom in HSE06, in our DFT code (1 atoms): 66 s on 8 vCPUs (AMD EPYC).", "the free atom in DD-PBE0, in our DFT code (1 atoms): 129 s on 8 vCPUs (AMD EPYC).", "the guest's own crystal, relaxed in r²SCAN, in our DFT code (1 atoms): 37 s on 8 vCPUs (AMD EPYC).", "the guest's own crystal, relaxed in r²SCAN+rVV10, in our DFT code (1 atoms): 22 s on 8 vCPUs (AMD EPYC).", "the guest's own crystal, relaxed in PBEsol, in our DFT code (1 atoms): 11 s on 8 vCPUs (AMD EPYC)."]}